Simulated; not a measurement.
{"material": "amorphous LaAlO₃", "defect": "Zr in place of La", "method": "These results are calculated by density functional theory, in the hybrid HSE06 unless a key names another functional. The film is modelled by 6 periodic cells, with no surface, which were chosen from 8 for a low energy and a wide gap. First the learned potential PET-MAD-S 1.6 quenched them from the melt at about 60 K/ps, with springs to keep hot anions from pairing. r²SCAN then aged each by keeping whichever of over 100 local disturbances lowered it, and r²SCAN+rVV10 relaxed it to zero stress. Plain r²SCAN then relaxed its atoms once more. Each site is a random La atom of a cell. The film only relaxes about the defect, and isn't melted or annealed with it, so an impurity that was there during growth may be bonded otherwise. Our plane-wave PAW DFT code relaxed each charge at fixed volume and spin, first in r²SCAN (500 eV) from distorted starts and from the neighbouring charges' structures, and then in HSE06 (450 eV) from the best of those, at the k-point (¼, ¼, ¼), with Γ too for the band edges. Spin–orbit coupling and zero-point motion are left out. Charged cells have Kumagai and Oba's correction, and vertical levels that of Gake et al., both in our own code, with the film's dielectric constants from perturbation theory in r²SCAN, at Γ in one to three of its cells.", "known_error": "In our tests, mostly on vacancies, H and main-group guests in oxides and nitrides, a site's thermodynamic level in HSE06 moved by 0.05 eV in VASP at the same structures (root mean square), by 0.2 in a cell four times as large, and by 0.2 with 60% more starts, which moved a mean of six sites by 0.1. Most hardly moved, and a few by 1 eV or more. Those starts moved HSE06's vertical levels by 0.4 eV, and formation energies in both HSE06 and r²SCAN by 0.2, apart from two sites in Si₃N₄. Where we compared them, HSE06's gaps of such cells lay from about 1.5 eV under measured ones (SiO₂ and AlN) to about 1 over (Nb₂O₅), so whether a level near an edge is in a real film's gap isn't settled.", "check_against_measurements": "In HSE06, eleven vertical levels in amorphous oxides were 0.9 eV from measured absorption, photoemission and detrapping energies (root mean square), which misses our bar of 0.6, though an absorption also has the attraction that these leave out. The error in a change was 1.2 eV, against 2.1 for predicting none. HSE06's thermodynamic levels in two silicate glasses failed against redox potentials in melts: under 80% of pairs were in order, and changes were worse than predicting none. A melt compensates each charge and these cells don't, and the errors follow the defect's charge, by about 1 eV for each unit.", "definitions": "A level is the Fermi level at which two relaxed charges are equal in energy, whatever barrier lies between them. A vertical level keeps the atoms of its first charge, and has no attraction between electron and hole. Each method's edges are its own highest filled and lowest empty levels of the same cell with nothing added. They can be tail states, and they and the film's own traps can lie on the miscoordinated atoms that a fast quench leaves. U is the level at which a charge gains an electron less that at which it loses one. It is given only at sites where every carrier is on or beside the defect, and the spin on the Zr changes in both steps with no bond between anions made or broken, so its mean needn't be the difference of the mean levels. A carrier counts as spread if under about half of it lies in a sphere of 15 atoms' volume. So small a cell can't hold a shallow, hydrogen-like state. A state with no unpaired electron is spin-restricted. Each method has its own state of each charge, which is the lowest that it found, except that one with a spread carrier has to be 0.7 eV lower to count, and one with a carrier trapped elsewhere 0.5 eV. Charges that weren't tried can be lower, as the film itself can trap further carriers. A bond is any contact within 0.45 Å of the covalent radii's sum that no third atom bridges at over 80°. Formation energies have the Fermi level at the method's own valence edge, and exchange atoms with ω-Zr and double hcp La. They leave out what the glass itself gained, where undoing the defect shows a gain. If the Zr held all the change, its formal valence would be the charge plus 3. An atom's spin or share is that in its Voronoi cell.", "charges_tried": ["+1", "0", "−1"], "site": "4 of 6", "place_angstrom": [11.67, 9.86, 2.2], "bonds_of_the_La_that_was_there_in_r2scan": "O at 2.40, O at 2.43, O at 2.57, O at 2.58, O at 2.62, O at 2.67, O at 2.73 Å", "the_host_cells_atoms_by_number_of_bonds_in_r2scan": {"Al": {"4": 18, "5": 3}, "La": {"5": 1, "6": 6, "7": 10, "8": 4}, "O": {"3": 24, "4": 37, "5": 2}}, "structure_before_relaxing_made_from_the_r2scan_host": {"lattice_angstrom": [[11.902, 0.351, 0.035], [0.346, 11.219, -0.423], [0.026, -0.409, 11.36]], "positions_angstrom": {"Al1": [9.3, 8.89, 8.03], "Al2": [11.75, 7.16, 7.25], "Al3": [11.86, 4.49, 6.2], "Al4": [4.35, 1.67, 6.8], "Al5": [8.43, 8.56, 0.82], "Al6": [2.98, 4.96, 9.39], "Al7": [7.0, 9.37, 9.69], "Al8": [3.85, 4.18, 2.3], "Al9": [6.9, 2.57, 5.66], "Al10": [3.5, 7.81, 3.26], "Al11": [11.81, 8.93, 9.89], "Al12": [4.44, 10.61, 8.64], "Al13": [4.52, 2.49, 10.44], "Al14": [7.47, 3.2, 0.11], "Al15": [6.92, 3.77, 2.6], "Al16": [9.24, 3.97, 4.76], "Al17": [11.14, 1.96, 3.05], "Al18": [2.06, 10.48, 10.51], "Al19": [3.44, 1.39, 0.8], "Al20": [4.9, 1.44, 3.65], "Al21": [9.99, 2.93, 9.36], "La22": [5.13, 9.78, 1.43], "La23": [1.77, 1.89, 4.65], "La24": [2.36, 7.33, 0.39], "La25": [8.06, 5.72, 7.54], "La26": [3.8, 4.68, 5.91], "La27": [9.76, 8.42, 4.97], "La28": [6.03, 10.13, 5.41], "La29": [9.62, 0.05, 11.1], "La30": [1.97, 9.15, 6.77], "La31": [8.18, 0.57, 3.15], "La32": [9.5, 5.98, 2.02], "La33": [11.05, 5.88, 10.09], "La34": [6.25, 5.96, 11.46], "La35": [5.01, 7.25, 8.21], "La36": [10.38, 0.74, 6.16], "La37": [7.34, 1.38, 8.5], "La38": [1.22, 1.65, 8.37], "La39": [0.93, 6.02, 3.69], "La40": [6.2, 6.78, 4.0], "La41": [1.05, 3.59, 0.58], "O42": [6.67, 6.02, 9.24], "O43": [5.27, 9.36, 9.53], "O44": [6.36, 11.12, 3.05], "O45": [8.87, 2.27, 10.58], "O46": [7.46, 8.31, 5.11], "O47": [4.96, 0.54, 7.99], "O48": [7.23, 2.28, 1.58], "O49": [0.37, 2.91, 2.79], "O50": [3.19, 5.73, 7.82], "O51": [6.2, 2.88, 10.28], "O52": [7.64, 4.69, 0.99], "O53": [12.26, 10.57, 10.26], "O54": [4.11, 6.01, 10.33], "O55": [9.74, 10.0, 6.77], "O56": [2.66, 10.66, 8.82], "O57": [8.08, 4.72, 3.63], "O58": [3.86, 3.14, 0.79], "O59": [9.28, 10.05, 1.13], "O60": [11.23, 5.34, 0.81], "O61": [9.39, 4.5, 8.97], "O62": [1.52, 5.15, 10.35], "O63": [2.8, 2.41, 6.84], "O64": [12.05, 8.43, -0.02], "O65": [2.43, 5.17, 1.93], "O66": [9.97, 7.36, 7.38], "O67": [11.64, 3.03, 9.91], "O68": [3.3, 3.22, 9.47], "O69": [9.7, 1.56, 8.29], "O70": [3.51, 6.43, 4.32], "O71": [8.2, 3.64, 6.13], "O72": [6.38, 2.58, 3.97], "O73": [10.9, 7.7, 3.02], "O74": [7.8, 10.93, 9.62], "O75": [3.91, 0.74, 2.31], "O76": [11.94, 5.48, 7.62], "O77": [9.17, 7.18, 0.04], "O78": [2.93, 9.75, 0.13], "O79": [1.45, 4.36, 5.23], "O80": [5.48, 4.82, 2.44], "O81": [4.25, 0.88, 5.23], "O82": [11.83, 2.78, 6.47], "O83": [4.68, 8.94, 3.89], "O84": [0.63, 7.84, 8.44], "O85": [10.08, 10.42, 3.91], "O86": [5.85, 6.05, 6.28], "O87": [10.1, 9.11, 9.56], "O88": [4.31, 0.71, 10.6], "O89": [1.86, 8.15, 2.77], "O90": [4.45, 7.54, 1.73], "O91": [7.6, 8.51, 8.27], "O92": [3.75, 3.02, 3.64], "O93": [6.97, 8.97, -0.08], "O94": [0.71, -0.14, 6.87], "O95": [4.27, 9.36, 7.08], "O96": [5.56, 2.94, 6.74], "O97": [7.63, 7.64, 2.16], "O98": [1.78, 1.26, 0.33], "O99": [10.35, 1.06, 1.81], "O100": [12.06, 0.73, 3.94], "O101": [12.3, 7.82, 5.73], "O102": [7.41, 0.93, 6.06], "O103": [10.54, 5.09, 5.1], "O104": [9.74, 2.4, 4.11], "Zr105": [11.67, 9.86, 2.2]}}, "gap_in_hse06_ev": 5.37, "gap_in_r2scan_ev": 4.31, "levels": [{"charges": "+1/0", "above_valence_edge_in_hse06_ev": 4.57, "below_conduction_edge_in_hse06_ev": 0.8, "above_valence_edge_in_r2scan_ev": 3.83}, {"charges": "0/−1", "above_valence_edge_in_hse06_ev": 4.44, "below_conduction_edge_in_hse06_ev": 0.93, "above_valence_edge_in_r2scan_ev": 3.69}, {"charges": "+1/−1", "above_valence_edge_in_hse06_ev": 4.5, "below_conduction_edge_in_hse06_ev": 0.87, "above_valence_edge_in_r2scan_ev": 3.76}], "vertical_levels": [{"from_charge": "0", "to_charge": "+1", "above_valence_edge_in_hse06_ev": 2.33, "below_conduction_edge_in_hse06_ev": 3.04}, {"from_charge": "0", "to_charge": "−1", "above_valence_edge_in_hse06_ev": 5.49, "below_conduction_edge_in_hse06_ev": -0.12, "notes_on_hse06": ["Here it lies within the conduction band."]}, {"from_charge": "−1", "to_charge": "0", "above_valence_edge_in_hse06_ev": 3.39, "below_conduction_edge_in_hse06_ev": 1.99}], "u_by_charge_in_hse06_ev": {"0": -0.13}, "gained_by_the_glass_itself_in_hse06_ev": 0.02, "gained_by_the_glass_itself_in_r2scan_ev": 0.02, "states_in_hse06": [{"charge": "+1", "unpaired_electrons": 0, "lowest_of_the_charges_tried_at_fermi_levels": "below 4.50 eV", "formation_energy_in_r2scan_ev": -0.88, "correction_included_in_hse06_ev": 0.01, "bonds_of_the_added_Zr": "O at 2.06, O at 2.11, O at 2.14, O at 2.19, O at 2.22, O at 2.39 Å", "other_minima": [{"uncorrected_energy_over_this_in_hse06_ev": 0.1, "unpaired_electrons": 0}], "unpaired_electrons_tried_in_either_method": [0], "starts": {"HSE06": 2, "r²SCAN": 9}, "largest_force_ev_per_angstrom": 0.043, "relaxed_positions_of_atoms_that_moved_over_0.15_angstrom": {"Al10": [3.64, 7.69, 3.2], "Al11": [11.78, 9.01, 10.02], "Al12": [4.52, 10.89, 8.93], "Al13": [4.47, 2.61, 10.58], "Al17": [11.16, 1.75, 3.0], "La24": [2.3, 7.54, 0.43], "La28": [5.94, 9.99, 5.43], "La30": [1.93, 9.21, 6.91], "La39": [1.0, 6.15, 3.75], "La40": [6.27, 6.67, 4.08], "O43": [5.32, 9.43, 9.33], "O49": [0.46, 2.61, 2.77], "O53": [12.29, 10.68, 9.92], "O55": [9.92, 9.95, 6.8], "O56": [2.77, 10.8, 8.78], "O59": [9.33, 9.95, 1.27], "O62": [1.44, 5.27, 10.45], "O64": [12.0, 9.09, 0.38], "O68": [3.2, 3.29, 9.62], "O70": [3.7, 6.27, 4.22], "O73": [10.97, 8.01, 2.98], "O78": [3.0, 9.82, -0.03], "O83": [4.89, 8.78, 3.76], "O84": [0.57, 7.67, 8.72], "O88": [4.37, 0.81, 10.74], "O89": [2.0, 8.06, 2.82], "O90": [4.41, 7.54, 1.58], "O95": [4.15, 9.0, 6.67], "O99": [10.31, 0.84, 1.8], "O100": [11.98, 0.33, 3.72], "O101": [12.37, 7.82, 5.88], "Zr105": [11.24, 9.92, 2.25]}}, {"charge": "0", "unpaired_electrons": 1, "carriers": "on or beside the defect", "formation_energy_in_r2scan_ev": 2.95, "bonds_of_the_added_Zr": "O at 2.07, O at 2.10, O at 2.10, O at 2.14 Å", "atoms_with_most_spin": [{"atom": "Zr105", "spin": 0.71}], "other_minima": [{"uncorrected_energy_over_this_in_hse06_ev": 0.26, "unpaired_electrons": 1}], "unpaired_electrons_tried_in_either_method": [1], "starts": {"HSE06": 2, "r²SCAN": 11}, "largest_force_ev_per_angstrom": 0.033, "relaxed_positions_of_atoms_that_moved_over_0.15_angstrom": {"Al5": [8.29, 8.61, 0.75], "Al12": [4.47, 10.85, 8.91], "O43": [5.28, 9.39, 9.26], "O49": [0.44, 2.77, 2.82], "O59": [8.85, 10.22, 1.04], "O64": [12.14, 8.27, -0.29], "O73": [11.0, 7.9, 3.04], "O84": [0.66, 7.9, 8.29], "O88": [4.39, 0.74, 10.76], "O89": [1.82, 8.32, 2.85], "O93": [6.82, 8.86, -0.22], "O95": [4.18, 9.0, 6.65], "O99": [10.17, 1.26, 1.77], "O100": [12.1, 0.55, 3.78], "Zr105": [11.9, 9.79, 2.88]}}, {"charge": "−1", "unpaired_electrons": 0, "carriers": "on or beside the defect", "lowest_of_the_charges_tried_at_fermi_levels": "above 4.50 eV", "formation_energy_in_r2scan_ev": 6.64, "correction_included_in_hse06_ev": 0.18, "bonds_of_the_added_Zr": "O at 2.08, O at 2.10, O at 2.15, O at 2.17, La at 3.66 Å", "other_minima": [{"uncorrected_energy_over_this_in_hse06_ev": 0.44, "unpaired_electrons": 2}], "unpaired_electrons_tried_in_either_method": [0, 2], "starts": {"HSE06": 3, "r²SCAN": 18}, "largest_force_ev_per_angstrom": 0.022, "relaxed_positions_of_atoms_that_moved_over_0.15_angstrom": {"Al5": [8.29, 8.62, 0.76], "Al6": [3.06, 4.73, 9.48], "Al7": [6.96, 9.26, 9.59], "Al11": [11.97, 8.97, 9.57], "Al12": [4.35, 10.35, 8.25], "Al13": [4.58, 2.28, 10.68], "Al19": [3.35, 1.42, 1.09], "La22": [5.06, 9.9, 1.35], "La29": [9.71, -0.09, 11.17], "La30": [1.81, 9.08, 6.18], "La35": [4.91, 7.11, 8.19], "La39": [0.84, 5.9, 3.62], "O43": [5.27, 9.29, 9.25], "O50": [3.25, 5.46, 7.9], "O53": [12.39, 10.57, 10.12], "O56": [2.8, 10.84, 8.86], "O58": [3.77, 3.17, 0.96], "O59": [8.84, 10.25, 0.99], "O60": [11.35, 5.48, 1.0], "O62": [1.57, 4.92, 10.38], "O64": [12.27, 8.19, -0.6], "O68": [3.4, 2.99, 9.61], "O73": [11.0, 7.9, 3.05], "O74": [7.89, 10.73, 9.48], "O75": [3.63, 0.77, 2.64], "O84": [0.71, 8.02, 8.03], "O87": [10.24, 9.11, 9.44], "O88": [4.51, 0.59, 11.21], "O89": [1.84, 8.27, 2.87], "O91": [7.67, 8.3, 8.29], "O92": [3.75, 3.14, 3.75], "O93": [6.8, 8.86, -0.19], "O95": [4.12, 9.27, 6.84], "O99": [10.15, 1.39, 1.74], "O100": [12.07, 0.63, 3.81], "O101": [12.3, 7.53, 5.59], "Zr105": [11.95, 9.83, 3.04]}}]}